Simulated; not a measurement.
{"formula": "MnCu6Zn", "space_group": "P-6m2", "property": "magnetic ground state among collinear orders", "method": {"name": "r²SCAN", "program": "dft", "known_error": "On metals of V to Ni other than oxides and halides in our tests, it told rightly whether a magnet has a net moment or is an antiferromagnet in 82 of 96, made strong magnets' net moments 14% too large on average, and gave moments to 13 of 22 that have no magnetic order. Its competing phases and elements may have used any of our builds. Put on one zero, their energies agreed within 0.13 meV per atom in nine of ten, but about one magnetic run in fifty ended in another state."}, "notes": ["The moments are spins alone, and a site's is that within a sphere whose radius is about 0.4 of its atom's shortest bond.", "A label such as Cu1 counts that element's sites, in the structure's order.", "Plain r²SCAN's moments in the antiferromagnetic metals that we tested were about right where the measured ones are large, but 1 to 2 μB too high where those are about 2 μB or less. Plain r²SCAN also gives moments, small or large, to many metals that have no magnetic order."], "caution": "Some of these results are doubtful; see the notes after them.", "structure": {"cell": {"a": 5.156, "c": 4.216}, "sites": [["Mn", "1a", 0, 0, 0], ["Cu", "3j", 0.5015, 0.4985, 0], ["Cu", "3k", 0.8307, 0.1693, 0.5], ["Zn", "1d", "1/3", "2/3", 0.5]], "relaxed_in": "r²SCAN", "starting_structure": "a calculated one from the Alexandria database"}, "values": {"magnetic_order": "antiferromagnetic", "kind_of_order_is_decided_in_this_method": true, "net_moment_μB_per_formula_unit": 0.0, "site_moments_μB": {"Mn": [3.94, -3.94], "Cu1": [0.04, -0.04, 0.0], "Cu2": [0.05, -0.05]}, "list_of_orders": [{"order": "the ground state's order (spins opposed in none of the Mn–Mn pairs at 4.23 Å and 2/3 at 5.15 Å)", "energy_meV_per_magnetic_atom": -10.4}, {"order": "spins opposed in half of the Mn–Mn pairs at 4.23 Å and 2/3 at 5.15 Å", "energy_meV_per_magnetic_atom": -8.2}, {"order": "spins opposed in all of the Mn–Mn pairs at 4.23 Å and 2/3 at 5.15 Å", "energy_meV_per_magnetic_atom": -7.9}, {"order": "parallel spins", "energy_meV_per_magnetic_atom": 0}]}, "ground_state": {"method": "r²SCAN", "program": "dft", "energy_above_hull_meV_per_atom": 30}, "notes_on_the_results": {"notes": ["By their coarse meshes of k-points, the list's energies can be several meV off.", "Spins are parallel out to 4.22 Å, and opposed in 2/3 of the Mn–Mn pairs at 5.16 Å and in 2/3 at 6.66 Å. The spins form alternating (100) layers, 4.5 Å apart.", "This is the lowest state found from five collinear starts. The list's distances and energies, per Mn, are from rougher runs with fewer k-points, on the structure relaxed from parallel spins. With the two compared states relaxed and with the full k-points, this state lies 22 meV per Mn below parallel spins. The list leaves out further states, from +80 up.", "By our own fit to the orders' energies, the couplings compete. So a non-collinear order, which this search leaves out, is likely to be lower."]}}